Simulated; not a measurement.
{"formula": "In2SbP", "space_group": "P-4m2", "property": "surface energy and work function", "of": {"face": "(0 0 1)", "terminations": ["half a plane of In, with P at 1.40 Å beneath it as cut", "half a plane of In, with Sb at 1.71 Å beneath it as cut"]}, "method": {"name": "r²SCAN+rVV10 on a slab", "program": "dft", "known_error": "In our r²SCAN tests, work functions were 0.2 eV too low on average and up to 0.7 (37 faces of 16 crystals), and five elements' mean surface energies within 21% of measurement; compounds' are untested."}, "notes": ["The surface stress is rough: in our test on one face of a metal, it went from 0.8 to 1.9 N/m with the mesh and the thickness.", "The cut leaves half of one plane on each side, and a face that ends in a whole plane can have very different values.", "The cut breaks 5.2 In–P (2.60 Å) and 5.2 In–Sb (2.78 Å) bonds per nm², for the two new faces together.", "The slab's two sides differ, so its energy and stress are their means, and any pair of numbers is in the order of the terminations.", "The slab is bare and stoichiometric. A learned potential (PET-OMat) chose its cut and starting positions, from which r²SCAN+rVV10 relaxed it, with its middle held. A reconstruction may have been missed, and no other thickness was tried.", "The values leave out spin–orbit coupling."], "caution": "Some of these results are doubtful; see the notes after them.", "structure": {"cell": {"a": 4.38, "c": 6.221}, "sites": [["In", "2g", 0, 0.5, 0.2748], ["Sb", "1a", 0, 0, 0], ["P", "1c", 0.5, 0.5, 0.5]], "relaxed_in": "r²SCAN+rVV10", "starting_structure": "a calculated one from the Open Quantum Materials Database", "slab": {"atoms": 24, "thickness_A": 18.7, "surface_cell": {"a": 6.19, "b": 6.19, "gamma": 90.0}}}, "values": {"mean_surface_energy_J_per_m2": 0.82, "work_function_eV": null, "mean_tensile_surface_stress_averaged_over_directions_N_per_m": 0.2, "outer_atoms_move_out_from_slab_middle_A": [{"In": -1.12}, {"In": -1.46}]}, "ground_state": {"method": "r²SCAN+rVV10", "program": "dft", "energy_above_hull_meV_per_atom": 51, "magnetic_order": "none"}, "notes_on_the_results": {"notes": ["The crystal has next to no gap, but the slab has one of 0.65 eV, and its Fermi level is taken at the middle of that. So its levels are unreliable, and aren't given as values.", "Relaxing moves In atoms by up to 1.5 Å, so the values are of a face that has rearranged, and may no longer end as it was cut.", "Another cut of this face gives 0.88 J/m², as the mean of its two sides.", "The remaining notes are on the crystal's structure and ground state.", "In r²SCAN+rVV10, a gap as narrow as this crystal's is often half the real one, or less."]}, "run_times": {"this_property": ["The learned potential PET-OMat, first guess at the structure, which DFT may not use (4 atoms): 7 s on 4 vCPUs (AMD EPYC).", "The learned potential PET-OMat, screening and relaxations of candidate slabs, 3 runs (at most 112 atoms): from 48 s (1 face) to 2.6 min (12 faces) on 16 vCPUs (AMD EPYC), summing to 4.3 min.", "r²SCAN+rVV10 relaxation in a fixed cell, 4 runs (cell with vacuum): from 33 s (16 atoms, 54 k-points, 4 steps) to 2.6 min (24 atoms, 45 k-points, 8 steps) on 16 vCPUs (Intel Xeon), summing to 5.2 min.", "r²SCAN+rVV10 single point, 6 runs: from 11 s (8 atoms, 891 k-points) to 79 s (28 atoms, 63 k-points, cell with vacuum) on 16 vCPUs (Intel Xeon), summing to 4.5 min.", "r²SCAN+rVV10 single point, 2 runs (4 atoms): 45 s (1,755 k-points) and 3.0 min (1,890 k-points) on 4 vCPUs (Intel Xeon).", "r²SCAN+rVV10 single point with band energies, 3 runs (cell with vacuum): from 45 s (16 atoms, 117 k-points, bands at 26 k-points) to 73 s (28 atoms, 63 k-points, bands at 16 k-points) on 16 vCPUs (Intel Xeon), summing to 3.0 min.", "Together these used 4.8 vCPU-hours.", "These runs were for 4 cuts of its faces together."]}}